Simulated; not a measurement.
{"formula": "Ba2Pt3Ga5", "space_group": "Ibam", "property": "electric field gradients and quadrupole couplings", "method": {"name": "r²SCAN", "program": "dft", "known_error": "These runs use's own PAW data, which differ from the ground state's."}, "notes": ["The gradients are for atoms at rest. Vzz is the tensor's principal value of largest size. A coupling is the size of eQVzz/h, for the isotope's tabulated quadrupole moment Q (Stone, IAEA, INDC(NDS)-0833, 2021). A site's number counts its element's sites in the structure's order.", "Spin–orbit coupling is left out, which can move the gradients at and beside Pt. In our tests it moved some heavy elements' by next to nothing, and Bi's in Bi₂Se₃ by over half."], "caution": "Some of these results are doubtful; see the notes after them.", "structure": {"cell": {"a": 10.747, "b": 12.844, "c": 6.112}, "sites": [["Ba", "8j", 0.2322, 0.3683, 0], ["Pt", "4a", 0, 0, 0.25], ["Pt", "8j", 0.1076, 0.6349, 0], ["Ga", "4b", 0.5, 0, 0.25], ["Ga", "8g", 0, 0.2256, 0.25], ["Ga", "8j", 0.1452, 0.1054, 0]], "relaxed_in": "r²SCAN", "starting_structure": "a calculated one from the Alexandria database"}, "values": {"sites": {"Ba": {"Vzz_1e21_V_per_m2": -2.32, "asymmetry": 0.4, "isotope": "137Ba", "quadrupole_coupling_size_MHz": 13.3, "highest_NQR_line_MHz": 6.81}, "Pt1": {"Vzz_1e21_V_per_m2": 3.09, "asymmetry": 0.51, "Vzz_axis": "along b"}, "Pt2": {"Vzz_1e21_V_per_m2": -19.6, "asymmetry": 0.95, "Vzz_axis": "at 70° to its shortest bond (to Ga)"}, "Ga1": {"Vzz_1e21_V_per_m2": -1.38, "asymmetry": 0.45, "isotope": "69Ga", "quadrupole_coupling_size_MHz": 5.73, "highest_NQR_line_MHz": 2.96}, "Ga2": {"Vzz_1e21_V_per_m2": 2.14, "asymmetry": 0.09, "isotope": "69Ga", "quadrupole_coupling_size_MHz": 8.86, "highest_NQR_line_MHz": 4.44}, "Ga3": {"Vzz_1e21_V_per_m2": -4.18, "asymmetry": 0.68, "isotope": "69Ga", "quadrupole_coupling_size_MHz": 17.3, "highest_NQR_line_MHz": 9.3}}}, "ground_state": {"method": "r²SCAN", "program": "dft", "energy_above_hull_meV_per_atom": 30, "magnetic_order": "none"}, "notes_on_the_results": {"notes": ["At Pt1, a coarser mesh of k-points changes the gradient by 8%.", "By Löwdin's projections in the DFT code, Pt1's d orbitals hold 8.96 electrons, and dxy + dx²−y² − (dxz + dyz)/2 − dz² is +0.02, with z along the axis of Vzz; Pt2's d orbitals hold 9.03 electrons, and dxy + dx²−y² − (dxz + dyz)/2 − dz² is +0.05, with z along the axis of Vzz. These counts move charge from anions to cations, so they compare only between sites with like neighbours, and to about 0.03 electron. A positive imbalance makes Vzz more positive, but uneven p orbitals, which aren't counted, often outweigh it.", "The gradient at Pt1 and Pt2 is what is left of large parts that cancel.", "At Ba, Ga1, Ga2 and Ga3, a coarser mesh of k-points may change the gradient by up to a quarter, or by 0.04 × 10²¹ V/m² where it is small.", "We haven't compared a gradient at Pt1 and Pt2 with measurement, so the known error doesn't cover it.", "Where the asymmetry is near 1, Vzz's sign and axis say little."]}, "run_times": {"this_property": ["r²SCAN single point with electric field gradients (20 atoms, 540 k-points): 67 s on 16 vCPUs (Intel Xeon).", "r²SCAN single point with electric field gradients on a coarser k-mesh as a check (20 atoms, 256 k-points): 86 s on 4 vCPUs (Intel Xeon).", "r²SCAN single point (20 atoms, 256 k-points): 24 s on 16 vCPUs (AMD EPYC).", "Together these used 30 vCPU-minutes."]}}